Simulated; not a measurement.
{"formula": "YNiIn", "space_group": "P-62m", "property": "optical response and colour of a metal", "method": {"name": "r²SCAN", "program": "dft", "known_error": "In our tests on 21 metals, its reflectance near 633 nm missed the measured one by 4 percentage points in the median, but by 19 to 28 in copper, TiN and AuAl₂, and in an earlier test by 38 in VN."}, "notes": ["The spectrum is that of independent particles, without local fields or spin–orbit coupling. The free electrons' damping isn't calculated, but taken as 0.1 eV. The transitions between bands are smeared by 0.1 eV, and their lifetimes, which would smooth peaks and dips, are left out.", "A reflectance is a flat surface's at normal incidence, and the colour is that of its mirror reflection in daylight. They and ε are means over polarisations. The film is free-standing and has that mean ε, and the sunlight is AM1.5G. The sphere is far smaller than the wavelength, and a value for a range is a mean over photon energy. The dip is the lowest clear local minimum from 390 to 750 nm, and its place is only rough.", "The lowest plasmon is taken as the first energy at which ε₁ rises through zero with an ε₂ under 2, or under 5 if that zero is sharp. The strongest peak of energy loss can lie far higher. Over 8 eV ε₁ often grazes zero, so the plasmon can be many eV wide, and another zero could have counted. Its energy hasn't been tested against measurement."], "caution": "The crystal's structure or ground state is in some doubt; see the notes after the results.", "values": {"unscreened_plasma_energy_of_free_electrons_eV": 3.79, "least_unscreened_plasma_energy_over_polarisations_eV": 3.06, "polarisation_of_plasmon_and_onset": "along c", "lowest_plasmon_eV": 13.05, "interband_onset_eV": null, "reflectance_percent": {"450 nm": 50, "550 nm": 55, "633 nm": 50, "650 nm": 51}, "permittivity_at_633_nm": {"ε1": 2.6, "ε2": 18}, "dip_in_reflectance": {"wavelength_nm": 630, "reflectance_percent": 50}, "interband_ε2": {"0.5 eV": 35, "0.75 eV": 32, "1 eV": 34, "1.25 eV": 21, "1.5 eV": 19, "2 eV": 18, "3 eV": 15, "5 eV": 5.7}, "colour_CIELAB": {"L*": 78, "a*": -4, "b*": 3, "C*": 5}, "sunlight_absorbed_by_an_opaque_piece_percent": 44, "daylight_through_a_10_nm_film_percent": 23, "width_of_hyperbolic_range_eV": 0.0, "absorption_of_a_small_sphere_in_water_um2_per_um3": {"400 to 700 nm": 15, "700 to 1350 nm": 6.4}, "mean_interband_ε2_from_800_to_2500_nm": 27}, "structure": {"cell": {"a": 7.43, "c": 3.767}, "sites": [["Y", "3f", 0.4112, 0, 0], ["Ni", "1a", 0, 0, 0], ["Ni", "2d", "1/3", "2/3", 0.5], ["In", "3g", 0.7468, 0, 0.5]], "relaxed_in": "r²SCAN", "starting_structure": "a calculated one from the Materials Project"}, "ground_state": {"method": "r²SCAN", "program": "dft", "energy_above_hull_meV_per_atom": 3, "magnetic_order": "none"}, "notes_on_the_results": {"notes": ["The DFT code found the electrons' ground state again for the spectrum, with its own PAW datasets, at the structure that an earlier build had relaxed. The spectrum's ε₁ includes, at each photon energy, the part from the empty bands above those that are summed, and from the atoms' cores where their datasets allow that.", "The free electrons' plasma energy is 3.79 eV (3.1 across c and 4.9 along c). The plasmon is given for light polarised along c, where the crystal conducts best. That polarisation's ε₁ first rises through zero at 1.23 eV, but with an ε₂ of 19 that is too damped to count as a plasmon. The lowest zero that is sharp, or has little loss, is the plasmon at 13.05 eV.", "For light polarised along c, the ε₂ of the transitions between bands is already over 1 at 0.3 eV, the lowest energy that is looked at, so no onset is given. A clear window, in which it stays under 1 just above the plasmon, is looked for only where the plasmon lies under 5 eV.", "At 633 nm, by axis, ε is 4.4 + 17i across c and −0.98 + 20i along c. Depending on the polarisation, it reflects 48% across c and 55% along c, a contrast of 7 points.", "The absorption of a small sphere of it in water has no strong, clear peak between 0.5 and 5 eV, but rises to 91 μm² per μm³ by 5 eV. The sphere's plasmon needs ε₁ near −3.5 and a small ε₂.", "From 1.79 eV to 2.23 eV, ε₁ is negative for one polarisation and positive for another, and that is the widest of several such stretches. But to count as hyperbolic it has to be larger in size than ε₂ in both, and no such range is 0.05 eV wide. Within that stretch it comes nearest at 2.17 eV, where ε is 3.8 + 24i across c and −2.5 + 17i along c.", "The remaining notes are on the crystal's structure and ground state.", "Learned potentials relaxed some other structures of this formula and put them higher, and DFT didn't calculate them, so one may still be lower."]}, "run_times": {"this_property": ["r²SCAN single point with independent-particle optics (9 atoms, 432 k-points, 85 empty bands, k·p interpolation between the k-points): 30 s on 16 vCPUs (Intel Xeon)."]}}